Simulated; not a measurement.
{"formula": "NbVCoPt", "space_group": "Pmmm", "property": "optical response and colour of a metal", "method": {"name": "r²SCAN", "program": "dft", "known_error": "In our tests on 21 metals, its reflectance near 633 nm missed the measured one by 4 percentage points in the median, but by 19 to 28 in copper, TiN and AuAl₂, and in an earlier test by 38 in VN."}, "notes": ["The spectrum is that of independent particles, without local fields or spin–orbit coupling. The free electrons' damping isn't calculated, but taken as 0.1 eV. The transitions between bands are smeared by 0.1 eV, and their lifetimes, which would smooth peaks and dips, are left out.", "A reflectance is a flat surface's at normal incidence, and the colour is that of its mirror reflection in daylight. They and ε are means over polarisations. The film is free-standing and has that mean ε, and the sunlight is AM1.5G. The sphere is far smaller than the wavelength, and a value for a range is a mean over photon energy.", "These are the figures of the magnetic order that is given, and can change much with that order. The plasma energy and colour can be far off if the moments are false. Its magnetic order, with its orbitals, has less symmetry than the structure, and so adds to any difference between polarisations. Domains, or warmth, would average that part out.", "The lowest plasmon is taken as the first energy at which ε₁ rises through zero with an ε₂ under 2, or under 5 if that zero is sharp. The strongest peak of energy loss can lie far higher. Over 8 eV ε₁ often grazes zero, so the plasmon can be many eV wide, and another zero could have counted. Its energy hasn't been tested against measurement.", "The remaining notes are on the crystal's structure and ground state.", "r²SCAN puts the magnetic metals Cr, Fe and Co too low in energy beside many of their compounds, so one that has been made can seem unstable, most of all where that element is among its competing phases.", "r²SCAN can give a metal moments that are too large, or that the real one lacks, and can choose the wrong order."], "caution": "The crystal's structure or ground state is in some doubt; see the notes after the results.", "structure": {"cell": {"a": 3.798, "b": 3.835, "c": 3.911}, "sites": [["Nb", "1a", 0, 0, 0], ["V", "1d", 0.5, 0, 0.5], ["Co", "1f", 0.5, 0.5, 0], ["Pt", "1g", 0, 0.5, 0.5]], "relaxed_in": "r²SCAN", "starting_structure": "a calculated one from the Alexandria database"}, "values": {"unscreened_plasma_energy_of_free_electrons_eV": 4.44, "polarisation_of_plasmon_and_onset": "along a", "lowest_plasmon_eV": 13.57, "interband_onset_eV": null, "reflectance_percent": {"450 nm": 57, "550 nm": 58, "633 nm": 60, "650 nm": 61}, "permittivity_at_633_nm": {"ε1": -2.2, "ε2": 28}, "interband_ε2": {"0.5 eV": 74, "0.75 eV": 68, "1 eV": 54, "1.25 eV": 44, "1.5 eV": 40, "2 eV": 27, "3 eV": 23, "5 eV": 9.5}, "plasmonic_quality_−ε1/ε2_at_633_nm": 0.08, "colour_CIELAB": {"L*": 81, "a*": 1, "b*": 1, "C*": 2}, "sunlight_absorbed_by_an_opaque_piece_percent": 36, "daylight_through_a_10_nm_film_percent": 16, "width_of_hyperbolic_range_eV": null, "absorption_of_a_small_sphere_in_water_um2_per_um3": {"400 to 700 nm": 10, "700 to 1350 nm": 3.5}, "mean_interband_ε2_from_800_to_2500_nm": 55}, "ground_state": {"method": "r²SCAN", "program": "dft", "energy_above_hull_meV_per_atom": 86, "magnetic_order": "antiferromagnetic"}, "notes_on_the_results": {"notes": ["The free electrons' plasma energy is 4.44 eV (4.6 along a, 4.5 along b and 4.2 along c). The plasmon is given for light polarised along a, where the crystal conducts best. With the transitions between bands, the lowest plasmon lies at 13.57 eV, where that polarisation's ε₁ rises through zero and ε₂, with the free electrons' part, is 1.7.", "For light polarised along a, the ε₂ of the transitions between bands is already over 1 at 0.3 eV, the lowest energy that is looked at, so no onset is given. A clear window, in which it stays under 1 just above the plasmon, is looked for only where the plasmon lies under 5 eV.", "At 633 nm, depending on the polarisation, it reflects 63% along a, 58% along b and 60% along c, a contrast of 5 points.", "The absorption of a small sphere of it in water has no strong, clear peak between 0.5 and 5 eV, but rises to 54 μm² per μm³ by 5 eV. The sphere's plasmon needs ε₁ near −3.5 and a small ε₂.", "From 0.57 eV to 1.43 eV, ε₁ is negative for one polarisation and positive for another, and that is the widest of several such stretches. But to count as hyperbolic it has to be larger in size than ε₂ in both, and no such range is 0.05 eV wide. Within that stretch it comes nearest at 0.70 eV, where ε is −7.5 + 86i along a, −10 + 55i along b and 2.7 + 82i along c.", "The order of its spins splits polarisations that the structure makes alike, so its contrast between polarisations and any hyperbolic range may owe something to that order, and aren't given as values.", "The remaining notes are on the crystal's structure and ground state.", "In its magnetic order, a distortion strains the crystal by up to 0.2%, which is averaged out in the structure that is given."]}, "run_times": {"this_property": ["r²SCAN single point with independent-particle optics (8 atoms, 784 k-points, 392-point k-mesh for the optics, 139 bands, k·p interpolation between the k-points, spin-polarised): 2.2 min on 16 vCPUs (Intel Xeon)."]}}